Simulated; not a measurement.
{"material": "R-3m PtCoO₂(0001) on Fm-3m Al(111)", "family": "joints between two conductors", "design": {"substrate": "Al", "film": "PtCoO2", "fit": 1}, "method": "One abrupt interface between two stoichiometric slabs in vacuum, at 0 K, with the film strained to the substrate. Indices are on the axes of each space group's standard setting. Each crystal was relaxed beforehand in r²SCAN+rVV10 in VASP. The learned potential PET-MAD ranked its faces and endings, and with D3 chose the arrangement, and but for magnetic metals and some other magnets set the film's thinning and inner displacements and each slab's far face, which DFT holds as they are. r²SCAN+rVV10 in our DFT code (PAW, 480 eV, dipole correction) relaxed up to 6 Å on each side of the interface, and the same atoms of each slab alone, for up to three pairs of endings. The values are those of the pair with the highest work of separation less the cost of its two cuts, which is the potential's less what the bare slabs gain in DFT.", "check_against_measurements": {"summary": "The works were compared with published values for 30 pairs. The 6 pairs of solid elements, whose values rest on estimated surface energies, were 0.27 J/m² off (root mean square), but the 24 of a metal on a carbide, nitride or boride, mostly measured as liquid drops and then raised by 28% (the median by which the solid metals' calculated surface energies exceed their liquids' measured surface tensions), were 1.3 J/m² too high on average, and their differences hardly beat predicting none (1.15 against 1.26 J/m²). The work functions of 41 faces, nearly all of elements, were 0.31 eV off, and 0.11 eV too low on average. Works between other compounds, and the distance, are unchecked. About a fifth of the library was added after this comparison: most of its magnets, ordered alloys and semimetals, every crystal of over 24 atoms, and those with Pr, Nd or a noble gas.", "properties": {"work of separation": {"bar": "missed, with an error in a change of 1.18 J/m², against a bar of 0.45 and 1.44 for predicting no change", "least_change_taken_as_resolved": "1.45 J/m²"}, "contact potential": {"bar": "missed, with an error in a change of 0.41 eV, against a bar of 0.30 and 0.82 for predicting no change", "least_change_taken_as_resolved": "0.45 eV"}}}, "warnings": ["Nothing tests how far the two crystals would react in time, or whether this interface could be grown. Other faces, endings or oxygen contents can give very different values."], "substrate": {"formula": "Al", "space_group": "Fm-3m", "lattice_lengths_A": [3.978, 3.978, 3.978], "face": "(111)", "cells_in_the_ending": 1, "outer_planes_before_relaxing": "Al, Al at 2.3 Å", "bare_work_function_eV": 4.1}, "film": {"formula": "PtCoO2", "space_group": "R-3m", "lattice_lengths_A": [2.815, 2.815, 17.819], "face": "(0001)", "cells_in_the_ending": 1, "outer_planes_before_relaxing": "Pt, O at 2.0 Å, Co at 3.0 Å", "on_the_relaxed_bare_face": "each element's outermost atom lies at a depth of 0.0 Å for Pt, 2.0 Å for O and 3.0 Å for Co", "note": "The lattice lengths are the unstrained crystal's, and the bare levels the strained film's.", "bare_work_function_eV": 5.28}, "fit": "1 cell of PtCoO₂(0001) on 1 of Al(111), with [11-20] along [10-1], in 6.9 Å² and 14 atoms; the film is strained by −0.1% and −0.1% in the plane and +0.2% along its normal", "values": {"work_of_separation_J_per_m2": 7.04, "shortest_distance_across_A": 2.5, "contact_potential_eV": 1.18}, "standard_errors": {}, "definitions": {"work_of_separation_J_per_m2": "The energy to part the interface into two relaxed slabs, with the film still strained.", "shortest_distance_across_A": "The shortest distance between an atom of the substrate and one of the film.", "contact_potential_eV": "The film's work function less the substrate's, on the bare faces that join."}, "search": ["the learned potential PET-MAD, with D3's dispersion, relaxed 32 placings of 2 pairs of endings, and has a work of separation of 6.70 J/m² for this one", "PtCoO₂ ends, before relaxing and in one cell of its face, in Pt, O at 2.0 Å, Co at 3.0 Å"], "other_endings": [], "bonding": "shortest distance across 2.50 Å (Pt–Al, the film's atom first); contacts within 1.17 times their covalent radii and 0.7 Å of both atoms' shortest: Pt–Al 43.8 per nm² at 2.50 Å", "structure": {"cell_A": [[2.813, 0.0, 0.0], [-1.406, 2.436, 0.0], [0.0, 0.0, 38.4]], "symbols": "Al Al Al Al Al Al O Co O Pt O Co O Pt", "substrate_atoms": 6, "positions_from_the_learned_potential_A": [[1.4, 0.8, 7.58], [0.0, 1.62, 9.9], [0.0, 0.0, 12.19], [1.41, 0.81, 14.49], [0.0, 1.63, 16.76], [0.0, 0.0, 19.03], [1.41, 2.42, 30.82], [1.41, 0.8, 29.95], [0.0, 1.61, 28.95], [0.0, 1.61, 26.98], [0.0, 1.62, 24.98], [1.41, 2.43, 24.02], [1.41, 0.8, 23.07], [1.41, 0.81, 20.9]], "relaxed_positions_A": [[1.4, 0.8, 7.58], [0.0, 1.62, 9.9], [0.0, 0.0, 12.19], [1.41, 0.81, 14.49], [-0.01, 1.63, 16.8], [-0.01, 0.01, 19.07], [1.41, 2.43, 30.91], [1.41, 0.81, 30.04], [0.0, 1.62, 29.04], [0.0, 1.62, 27.07], [-0.0, 1.62, 25.07], [1.41, 2.43, 24.1], [1.41, 0.81, 23.14], [1.4, 0.82, 20.98]], "largest_force_eV_per_A": 0.009}, "run_times": ["structure search with the learned potential PET-MAD and D3 (14 atoms): 67 s on 16 vCPUs (AMD EPYC).", "r²SCAN+rVV10 relaxation of a slab in our DFT code, 3 runs (6 to 14 atoms): 14 to 90 s each on 16 vCPUs (AMD EPYC).", "r²SCAN+rVV10 single point of a slab in our DFT code, 3 runs (6 to 14 atoms): 6 to 13 s each on 16 vCPUs (AMD EPYC)."]}